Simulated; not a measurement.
{"formula": "IrCuZnGa", "space_group": "F-43m", "property": "relaxed structure and formation energy", "method": {"name": "r²SCAN", "program": "our DFT code", "known_error": "On alloys and other crystals with few anions or none in our tests, it missed measured formation enthalpies by 0.05 eV per atom and volumes by 1.5% on average. Its competing phases and elements may have used any of our builds. Put on one zero, their energies agreed within 0.13 meV per atom in nine of ten, but about one magnetic run in fifty ended in another state."}, "notes": ["A learned potential took the relaxation's first steps, and DFT finished it. No distortion of lower symmetry was looked for, except any that an order of spins or orbitals brings, so the crystal may be unstable against one.", "The values with spin–orbit coupling rest on a further run, with no atom moved. All the others leave it out. In our tests on six compounds, our DFT code and VASP differed by 0.01 eV per atom on average in the coupling's effect on the formation energy.", "The hull is built from a list of measured and predicted phases of these elements, in the same method. Most of those were relaxed by a learned potential and then loosely by DFT, which in a few left the potential's cell as it was.", "In our tests the cohesive energies of 22 transition metals missed by 0.4 eV per atom on average, and a compound carries its elements' errors in proportion.", "The states at the Fermi level are averaged over about 0.1 eV.", "The formation energy is relative to fcc Ir, fcc Cu, hcp Zn and α-Ga.", "Our list of phases has no other structure of this formula, so none was compared."], "structure": {"cell": {"a": 5.979}, "sites": [["Ir", "4a", 0, 0, 0], ["Cu", "4b", 0.5, 0.5, 0.5], ["Zn", "4c", 0.25, 0.25, 0.25], ["Ga", "4d", 0.75, 0.75, 0.75]], "relaxed_in": "r²SCAN", "before_relaxation": {"source": "a calculated one from the Alexandria database", "space_group": "F-43m", "cell": {"a": 6.05}, "sites": [["Ir", "4a", 0, 0, 0], ["Cu", "4b", 0.5, 0.5, 0.5], ["Zn", "4c", 0.25, 0.25, 0.25], ["Ga", "4d", 0.75, 0.75, 0.75]]}}, "values": {"formation_energy_eV_per_atom": -0.243, "energy_above_hull_meV_per_atom": 75, "cohesive_energy_eV_per_atom": 4.08, "band_gap_eV": 0.0, "states_at_fermi_level_per_eV_per_atom": 0.37, "unenhanced_sommerfeld_coefficient_mJ_per_K2_per_mol_of_atoms": 0.87, "density_g_per_cm3": 12.15, "volume_Å3_per_atom": 13.36, "magnetic_order": "none", "formation_energy_with_spin_orbit_eV_per_atom": -0.232, "band_gap_with_spin_orbit_eV": 0.0, "states_at_fermi_level_with_spin_orbit_per_eV_per_atom": 0.37, "dimensions_of_bonding": 3, "is_polar": false, "nearest_neighbours_Å": {"Cu–Zn": 2.59, "Ir–Ga": 2.59, "Ir–Zn": 2.59}, "neighbours": {"Ir": "4 Zn at 2.59 Å, 4 Ga at 2.59 Å and 6 Cu at 2.99 Å", "Cu": "4 Zn at 2.59 Å, 4 Ga at 2.59 Å and 6 Ir at 2.99 Å", "Zn": "4 Cu at 2.59 Å, 4 Ir at 2.59 Å and 6 Ga at 2.99 Å", "Ga": "4 Ir at 2.59 Å, 4 Cu at 2.59 Å and 6 Zn at 2.99 Å"}, "lowest_mixture_of_other_formulas": [{"formula": "Ir6ZnGa9", "space_group": "P1", "share_of_atoms": 0.404, "formation_energy_eV_per_atom": -0.505, "structure_is_from": "our own calculations"}, {"formula": "Cu3Zn", "space_group": "Pm-3m", "share_of_atoms": 0.333, "formation_energy_eV_per_atom": -0.076, "structure_is_by_analogy": true}, {"formula": "Ir4Zn9", "space_group": "I4/mmm", "share_of_atoms": 0.171, "formation_energy_eV_per_atom": -0.305, "structure_is_from": "our own calculations"}, {"formula": "Ir2ZnGa", "space_group": "Fm-3m", "share_of_atoms": 0.092, "formation_energy_eV_per_atom": -0.406, "structure_is_from": "the Materials Project"}], "energy_above_that_mixture_meV_per_atom": 75}, "notes_on_the_results": {"notes": ["No lower state came from starting with parallel or opposed spins."]}, "run_times": {"relaxation_and_ground_state": ["The learned potential PET-MAD, first guess at the structure, which DFT may not use (4 atoms): 11 s on 4 vCPUs (Intel Xeon).", "Our DFT code, r²SCAN single point, 8 runs: from 5 s (4 atoms, 6×6×6 k-mesh, spin-polarised) to 34 s (8 atoms, 432 k-points, spin-polarised, light settings) on 4 vCPUs (Intel Xeon), summing to 1.9 min.", "Our DFT code, r²SCAN relaxation, 2 runs (4 atoms): 11 s (9×9×9 k-mesh, 4 steps) and 15 s (16×16×16 k-mesh, 5 steps) on 4 vCPUs (Intel Xeon).", "Our DFT code, r²SCAN single point with band energies (4 atoms, 9×9×9 k-mesh, bands at 145 k-points): 19 s on 4 vCPUs (Intel Xeon).", "Our DFT code, r²SCAN single point with density of states (4 atoms, 14×14×14 k-mesh): 25 s on 4 vCPUs (Intel Xeon).", "Our DFT code, r²SCAN+SOC single point with density of states (4 atoms, 14×14×14 k-mesh): 19 s on 16 vCPUs (Intel Xeon).", "Together these used 18 vCPU-minutes."]}}